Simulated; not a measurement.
{"formula": "Bi2Se3", "space_group": "R-3m", "property": "a calculation that gave no result", "of": {"calculation": "a search for hops in a learned potential", "settings": {"ion": "Se", "by": "interstitial"}}, "method": {"name": "a search for hops in a learned potential, for the crystal as relaxed in r²SCAN+rVV10", "program": "UPET 0.3.1, and the DFT code"}, "notes": ["The remaining notes are on the crystal's structure and ground state.", "Without spin–orbit coupling, the gap in r²SCAN+rVV10 of a compound of Pb, Bi or Po can be far wider than the real one, as it is in PbTe and Bi₂Te₃.", "With spin–orbit coupling a gap in r²SCAN+rVV10 is usually too narrow, so it needn't be nearer the real one than the gap without."], "structure": {"cell": {"a": 4.144, "c": 29.347}, "sites": [["Bi", "6c", 0, 0, 0.3992], ["Se", "3a", 0, 0, 0], ["Se", "6c", 0, 0, 0.2145]], "relaxed_in": "r²SCAN+rVV10", "starting_structure": "a measured one from the Crystallography Open Database"}, "ground_state": {"method": "r²SCAN+rVV10", "program": "dft", "energy_above_hull_meV_per_atom": 0, "magnetic_order": "none"}, "notes_on_the_results": {"notes": ["No barrier is given for interstitial Se, since the learned potential PET-MAD lets the extra Se bond to another, as a neutral atom would and an ion wouldn't, so it may have missed the ion's own hops. So DFT had no sound path to calculate. The search ran in the learned potential PET-MAD, in a supercell of 80 atoms that repeats every 13.7 Å, with the crystal's lattice held. The interstitial and its saddles were then relaxed again in a cell of 320 atoms (21.5 Å), whose energies are given. The potential has no notion of charge. The interstitial can rest in several forms. Form A is a pair of Se atoms 2.36 Å apart that share one Se2 site. Form B, which is 0.75 eV higher, is a pair of Se atoms 2.35 Å apart that share one Se1 site. Energies are counted from the interstitial's lowest form. The interstitial's lowest hops are one from form A to form A, in which the interstitial only turns in place, 2 atoms moving by 1.48 and 0.88 Å, with its saddle at 0.10 eV; one from form A to form A, in which 3 atoms move together, by 1.78, 1.23 and 1.22 Å, at 0.38 eV; one from form A to form A, in which 3 atoms move together, by 3.26, 1.23 and 1.22 Å, at 0.38 eV; one from form B to form B, in which 3 atoms move together, by 1.79, 1.19 and 1.16 Å, at 0.87 eV; one from form A to form A, in which 3 atoms move together, by 2.27, 1.23 and 1.22 Å, at 0.88 eV. Of 40 candidate hops, 23 were followed to a saddle, and 13 of those proved to be several hops in a row. As the potential relaxes them, without DFT, the hops that it followed to a saddle cross the crystal in the ab plane at 0.38 eV. That figure doesn't count as a value. Every barrier, place, length and energy here, but the perfect crystal's, comes from structures that the learned potential relaxed and DFT didn't. In the supercell the potential has 0.38 eV for the saddle that limits its own easiest path, and on the same structures, with no atom moved, a second potential, PET-OMat, has 0.26 eV."]}, "run_times": {"this_calculation": ["The learned potential PET-MAD, relaxations and nudged elastic bands for an interstitial's hops (81 atoms, at least 23 paths, minima and saddles relaxed again with 321 atoms): 78 min on 16 vCPUs (Intel Xeon)."]}}